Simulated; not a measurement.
{"formula": "Y8Sb3AsTe4", "space_group": "R-3m", "property": "electric field gradients and quadrupole couplings", "method": {"name": "r²SCAN+rVV10", "program": "dft", "known_error": "In our tests on 74 crystals, 83 quadrupole couplings of various elements lay typically 10% from the measured ones, and within 25% four times in five, though small ones can be far off."}, "notes": ["The gradients are for atoms at rest. Vzz is the tensor's principal value of largest size. A coupling is the size of eQVzz/h, for the isotope's tabulated quadrupole moment Q (Stone, IAEA, INDC(NDS)-0833, 2021). A site's number counts its element's sites in the structure's order.", "Spin–orbit coupling is left out, which can move the gradients at and beside Sb and Te. In our tests it moved some heavy elements' by next to nothing, and Bi's in Bi₂Se₃ by over half."], "caution": "Some of these results are doubtful; see the notes after them.", "values": {"sites": {"Y1": {"Vzz_1e21_V_per_m2": 0.37, "asymmetry": 0.0}, "Y2": {"Vzz_1e21_V_per_m2": 0.68, "asymmetry": 0.34}, "Sb": {"Vzz_1e21_V_per_m2": 1.25, "asymmetry": 0.71, "isotope": "121Sb", "quadrupole_coupling_size_MHz": 16.3, "highest_NQR_line_MHz": 4.54}, "As": {"Vzz_1e21_V_per_m2": 1.19, "asymmetry": 0.0, "Vzz_axis": "along c", "isotope": "75As", "quadrupole_coupling_size_MHz": 8.92, "highest_NQR_line_MHz": 4.46}, "Te1": {"Vzz_1e21_V_per_m2": -1.23, "asymmetry": 0.0}, "Te2": {"Vzz_1e21_V_per_m2": 1.77, "asymmetry": 0.42}}}, "structure": {"cell": {"a": 8.636, "c": 21.301}, "sites": [["Y", "6c", 0, 0, 0.2462], ["Y", "18h", 0.1608, 0.8392, 0.5768], ["Sb", "9d", 0.5, 0, 0.5], ["As", "3b", 0, 0, 0.5], ["Te", "3a", 0, 0, 0], ["Te", "9e", 0.5, 0, 0]], "relaxed_in": "r²SCAN+rVV10", "starting_structure": "a calculated one from the Alexandria database"}, "ground_state": {"method": "r²SCAN+rVV10", "program": "dft", "energy_above_hull_meV_per_atom": 12, "magnetic_order": "none"}, "notes_on_the_results": {"notes": ["By Löwdin's projections, As's p orbital along the axis of Vzz holds 1.36 electrons, and the two across it 1.36 each on average. These counts move charge from anions to cations, so they compare only between sites with like neighbours, and to about 0.03 electron. In our tests an imbalance of under 0.2 electron followed the gradient poorly.", "At Y1, Y2, Sb, Te1 and Te2, a coarser mesh of k-points may change the gradient by up to a quarter, or by 0.04 × 10²¹ V/m² where it is small."]}, "run_times": {"this_property": ["r²SCAN+rVV10 single point with electric field gradients, 2 runs (16 atoms): 17 s (6×6×6 k-mesh) and 19 s (432 k-points) on 16 vCPUs (AMD EPYC).", "r²SCAN+rVV10 single point (16 atoms, 8×8×8 k-mesh): 39 s on 16 vCPUs (AMD EPYC).", "Together these used 20 vCPU-minutes."]}}